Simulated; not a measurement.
{"material": "amorphous SiO₂/largely crystalline HfO₂ with an oxide layer of 75% Gd and 25% Dy", "family": "dipole layers between amorphous silica and largely crystalline hafnia", "design": {"dopant": "Dy", "codopant": "Gd", "share": 75}, "added_cations_1e14_per_cm2": {"Dy": 1.81, "Gd": 5.44}, "method": "Learned potentials made this structure. NEP89 quenched the two films, and PET-MAD relaxed them, and then, with every mass set to 25 u, melted the middle of the stack at 5000 K, held it at 3200 K for 4.5 ps, cooled it to 1400 K in 9 ps and then to 100 K, and relaxed it. r²SCAN in VASP at 420 eV (PAW, Γ point, dipole correction) then relaxed it for up to 12 steps, towards 0.12 eV/Å. Atoms tagged 0 stayed where the potentials put them, and those tagged 2 moved as one body. A threshold shift is the vacuum step of a blank, which is the same stack with a layer of HfO₂, less this stack's. The learned potential is poor for open 4f shells, so it melted Y in place of Dy, and only the DFT relaxation tells the two apart. There Dy is trivalent, with its 4f electrons held in the core, so their levels are left out of the gap. The learned potential is poor for open 4f shells, so it melted Y in place of Gd, and only the DFT relaxation tells the two apart. There Gd is trivalent, with its 4f electrons held in the core, so their levels are left out of the gap. Our DFT code has no PAW file of Eu, Gd or Yb with 4f in the core, so VASP calculated these cells. The undoped ones are our DFT code's.", "check_against_measurements": "This method missed its check: for six elements, differences between mean shifts were 0.32 V off, where 0.25 was allowed and predicting no change gives 0.44. That supports a large change's direction, and not its size. The other quantities are unchecked. Measured with Dy alone, in other stacks: about −0.25 V from a 1 nm cap, of which an unknown share reached the interface (Van Elshocht et al., Journal of Vacuum Science and Technology B 27, 209, 2009). Measured with Gd alone, in other stacks: about −0.35 V from a cap of unknown dose, though +0.11 V without the gate's silicon overlayer (Caraveo-Frescas et al., Applied Physics Letters, 2012).", "limits": "There is no silicon channel, gate metal or fixed charge, and the layer was put at the interface by hand. The potentials have no explicit long-range electrostatics. PET-MAD's energies favour large dipoles more than r²SCAN's do, so it probably exaggerates differences between layers. The slab's free faces can set its gap. The melt's height is fixed by an assumed volume for each oxide, which the added thickness mostly repeats.", "note": "This is one small glass. Its step scatters from glass to glass by 0.6 to 1.2 V, depending on the layer, so only the mean of many is a prediction. A state's shares are of its weight inside VASP's PAW spheres, and another division would give other shares.", "caution": "Some of these results are doubtful; see the notes after them.", "zero_of_the_shifts": "The blank only adds HfO₂ to HfO₂, which should shift nothing, yet its vacuum step lies 0.26 ± 0.05 V from that of the stack with no layer, for an unknown cause. So the zero of these shifts is unsure by about that much, and those from the blank were mostly more negative than the measured ones.", "threshold_shift_of_all_cells_V": {"mean": -0.475, "standard_error": 0.069, "cells": 128, "mean_from_the_stack_with_no_layer": -0.21}, "r2SCAN": {"vacuum_step_hafnia_less_silica_eV": -1.501, "slab_gap_eV": 4.24, "highest_filled_state_shares": {"Si": 0.0, "O": 0.94, "Hf": 0.03, "Gd": 0.02, "Dy": 0.0}, "lowest_empty_state_shares": {"Si": 0.0, "O": 0.14, "Hf": 0.86, "Gd": 0.0, "Dy": 0.0}, "threshold_shift_V": -0.294, "largest_force_left_eV_per_angstrom": 0.125, "dopants": {"Dy": {"effective_coordination_number": 5.19, "oxygen_bond_angstrom": 2.246, "share_of_its_oxygens_on_Si": 0.27, "share_of_its_oxygens_on_Hf": 0.64}, "Gd": {"effective_coordination_number": 5.23, "oxygen_bond_angstrom": 2.289, "share_of_its_oxygens_on_Si": 0.46, "share_of_its_oxygens_on_Hf": 0.58}}, "Si_O_Si_bridges": 42, "oxygens_on_one_Si": 12, "O_O_bonds": 0}, "structure_from_the_learned_potentials": {"cell_angstrom": [10.5, 10.5, 29.0], "elements": "Si O O Si O O Si O O O O O O O O O O O Si Si O Si O O O O Si Si O O Si O O Si Si O Si O Si Si O O O O Si Si O O O O O O O Si Si O O O Si Si Si O O Si O O O Si O O O Si O O O O Hf O O O O Hf O O O O Hf O O O O O O Hf O Hf O O Hf O O O O Hf Hf Hf Hf Hf O Hf Hf Hf Hf O Hf Hf Hf O Hf O O O O Hf O Hf O O O O O O O O O O Hf O O Hf O Hf O O O O O Gd Dy Dy O Gd O Gd O Gd O Gd O Gd O O O O", "tags": "00100110100011011001000010011011101100100111100001101101110010010111010111121121111211222212122221221222112121112122112211122111221212221122211211111111111111111111", "positions_angstrom": [[9.808, 4.388, 6.078], [6.827, 3.411, 7.872], [9.779, 7.114, 12.105], [0.954, 9.727, 6.526], [6.502, 7.398, 5.53], [4.967, 6.742, 9.917], [3.007, 4.505, 9.264], [2.878, 5.903, 8.434], [8.612, 7.58, 9.848], [0.759, 0.532, 5.54], [5.803, 4.938, 6.082], [9.678, 7.114, 7.534], [6.193, 4.521, 10.26], [3.59, 1.746, 11.656], [9.866, 4.404, 7.693], [3.115, 8.355, 9.371], [9.445, 6.186, 16.524], [4.779, 7.23, 7.367], [6.358, 0.833, 6.514], [9.355, 0.673, 13.417], [8.28, 4.0, 5.684], [10.03, 7.358, 5.97], [0.396, 3.266, 5.586], [7.738, 0.859, 7.413], [5.586, 0.046, 12.178], [0.888, 8.255, 5.845], [6.811, 3.658, 6.276], [10.027, 7.137, 10.535], [2.427, 9.896, 11.407], [4.859, 0.7, 7.23], [10.496, 4.281, 9.176], [5.215, 5.624, 12.508], [9.169, 9.661, 12.841], [3.263, 0.778, 7.664], [5.822, 3.346, 9.204], [3.494, 4.822, 10.808], [3.914, 7.117, 8.71], [10.159, 9.804, 7.548], [5.276, 1.565, 11.709], [6.037, 6.415, 6.725], [4.265, 3.652, 8.691], [1.268, 5.972, 17.73], [5.818, 2.016, 10.187], [1.564, 3.806, 9.157], [5.066, 5.483, 10.946], [0.844, 1.93, 6.391], [7.196, 6.24, 7.884], [6.655, 10.052, 5.533], [10.175, 5.834, 5.404], [1.028, 1.472, 10.81], [10.432, 5.68, 9.974], [2.39, 1.992, 6.954], [0.7, 8.207, 10.219], [2.534, 0.906, 10.752], [7.415, 8.677, 5.927], [1.089, 5.908, 14.77], [9.677, 3.202, 10.051], [3.131, 0.868, 9.261], [9.21, 0.554, 8.06], [8.287, 7.394, 8.302], [9.925, 1.724, 10.654], [6.299, 2.237, 5.669], [8.869, 8.301, 5.283], [2.227, 8.386, 10.746], [10.222, 1.77, 7.59], [8.348, 7.561, 14.161], [5.826, 2.403, 13.008], [0.581, 4.373, 14.623], [7.6, 8.695, 7.569], [9.202, 0.628, 9.677], [2.43, 9.941, 7.194], [9.58, 8.162, 13.328], [6.407, 2.694, 19.272], [0.768, 0.456, 17.85], [6.097, 5.462, 20.114], [6.202, 9.079, 23.706], [7.933, 7.457, 16.061], [0.512, 8.314, 18.46], [2.704, 9.082, 23.708], [9.776, 5.819, 19.909], [2.792, 8.064, 19.755], [9.646, 9.697, 17.996], [7.835, 0.215, 18.002], [4.449, 6.676, 21.704], [1.058, 3.51, 15.997], [4.51, 8.056, 17.804], [4.447, 2.678, 23.28], [9.7, 6.64, 23.665], [0.951, 9.401, 21.895], [2.701, 3.827, 23.717], [7.808, 5.012, 18.277], [6.198, 1.385, 23.651], [6.629, 3.184, 16.125], [2.701, 0.016, 22.174], [0.943, 1.43, 21.695], [6.203, 0.016, 22.178], [4.447, 1.426, 21.694], [4.621, 0.151, 18.011], [9.702, 0.02, 22.181], [9.702, 9.084, 23.712], [9.531, 4.064, 14.362], [4.452, 9.399, 21.889], [7.951, 1.429, 21.698], [4.452, 7.932, 23.284], [0.789, 1.634, 19.503], [7.921, 1.445, 19.605], [0.948, 2.678, 23.285], [0.591, 7.373, 16.124], [6.196, 3.827, 23.707], [4.587, 1.514, 19.454], [1.203, 6.785, 19.619], [7.764, 6.542, 19.588], [7.954, 7.932, 23.285], [6.156, 7.957, 19.738], [6.199, 5.267, 22.184], [2.7, 5.268, 22.19], [4.453, 6.796, 19.571], [9.421, 2.614, 19.086], [0.952, 7.934, 23.29], [9.699, 1.388, 23.655], [4.608, 5.56, 17.915], [2.682, 0.68, 19.884], [3.667, 5.231, 15.506], [9.701, 5.27, 22.191], [7.954, 6.678, 21.703], [4.659, 6.885, 16.074], [9.671, 0.16, 20.032], [6.184, 0.203, 20.051], [7.952, 4.152, 21.898], [7.955, 9.401, 21.892], [2.763, 5.502, 20.041], [2.701, 6.639, 23.661], [2.274, 8.493, 16.163], [2.697, 1.385, 23.646], [0.95, 4.154, 21.903], [6.204, 6.637, 23.655], [6.194, 9.334, 18.207], [9.614, 8.869, 16.216], [4.446, 4.15, 21.892], [7.949, 2.681, 23.285], [9.698, 3.829, 23.717], [6.082, 4.072, 17.758], [1.343, 3.33, 18.79], [0.947, 6.681, 21.707], [8.093, 8.06, 18.21], [2.545, 7.468, 12.024], [9.24, 1.676, 12.111], [2.568, 9.034, 13.896], [2.662, 9.5, 18.087], [2.045, 1.916, 14.554], [0.346, 0.816, 14.063], [3.18, 5.689, 13.339], [8.054, 1.117, 14.311], [9.952, 4.456, 17.902], [4.109, 7.627, 14.312], [2.748, 4.353, 17.438], [3.629, 0.404, 14.543], [5.883, 0.18, 14.278], [4.237, 2.911, 18.074], [7.488, 3.336, 14.202], [0.492, 8.274, 14.126], [6.46, 6.095, 16.024], [6.398, 8.958, 16.135], [1.687, 3.798, 13.518]]}, "structure_after_r2SCAN": {"cell_angstrom": [10.5, 10.5, 29.0], "elements": "Si O O Si O O Si O O O O O O O O O O O Si Si O Si O O O O Si Si O O Si O O Si Si O Si O Si Si O O O O Si Si O O O O O O O Si Si O O O Si Si Si O O Si O O O Si O O O Si O O O O Hf O O O O Hf O O O O Hf O O O O O O Hf O Hf O O Hf O O O O Hf Hf Hf Hf Hf O Hf Hf Hf Hf O Hf Hf Hf O Hf O O O O Hf O Hf O O O O O O O O O O Hf O O Hf O Hf O O O O O Gd Dy Dy O Gd O Gd O Gd O Gd O Gd O O O O", "tags": "00100110100011011001000010011011101100100111100001101101110010010111010111121121111211222212122221221222112121112122112211122111221212221122211211111111111111111111", "positions_angstrom": [[9.808, 4.388, 6.078], [6.827, 3.411, 7.872], [9.789, 7.155, 12.064], [0.954, 9.727, 6.526], [6.502, 7.398, 5.53], [4.978, 6.765, 9.908], [3.012, 4.507, 9.261], [2.878, 5.903, 8.434], [8.59, 7.563, 9.846], [0.759, 0.532, 5.54], [5.803, 4.938, 6.082], [9.678, 7.114, 7.534], [6.227, 4.526, 10.216], [3.492, 1.794, 11.662], [9.866, 4.404, 7.693], [3.109, 8.378, 9.312], [9.33, 6.372, 16.294], [4.779, 7.23, 7.367], [6.358, 0.833, 6.514], [9.34, 0.75, 13.329], [8.28, 4.0, 5.684], [10.03, 7.358, 5.97], [0.396, 3.266, 5.586], [7.738, 0.859, 7.413], [5.471, 0.023, 12.055], [0.888, 8.255, 5.845], [6.811, 3.658, 6.276], [10.03, 7.163, 10.495], [2.347, 9.95, 11.315], [4.859, 0.7, 7.23], [10.507, 4.314, 9.166], [5.294, 5.634, 12.473], [9.191, 9.773, 12.646], [3.263, 0.778, 7.664], [5.819, 3.344, 9.185], [3.54, 4.84, 10.791], [3.914, 7.117, 8.71], [10.159, 9.804, 7.548], [5.199, 1.555, 11.652], [6.037, 6.415, 6.725], [4.265, 3.652, 8.691], [1.137, 6.059, 17.521], [5.758, 2.015, 10.152], [1.569, 3.811, 9.151], [5.127, 5.497, 10.914], [0.844, 1.93, 6.391], [7.196, 6.24, 7.884], [6.655, 10.052, 5.533], [10.175, 5.834, 5.404], [0.971, 1.543, 10.786], [10.485, 5.717, 9.956], [2.39, 1.992, 6.954], [0.647, 8.272, 10.108], [2.464, 0.965, 10.706], [7.415, 8.677, 5.927], [1.05, 5.986, 14.678], [9.637, 3.259, 10.01], [3.117, 0.914, 9.251], [9.21, 0.554, 8.06], [8.287, 7.394, 8.302], [9.867, 1.791, 10.622], [6.299, 2.237, 5.669], [8.869, 8.301, 5.283], [2.169, 8.45, 10.638], [10.222, 1.77, 7.59], [8.189, 7.779, 13.965], [5.755, 2.396, 12.93], [0.562, 4.47, 14.383], [7.6, 8.695, 7.569], [9.178, 0.655, 9.672], [2.43, 9.941, 7.194], [9.512, 8.276, 13.202], [6.339, 2.858, 19.044], [0.7, 0.561, 17.638], [6.001, 5.634, 19.849], [6.114, 9.276, 23.438], [7.834, 7.64, 15.875], [0.429, 8.424, 18.156], [2.616, 9.279, 23.44], [9.685, 5.998, 19.68], [2.68, 8.224, 19.487], [9.564, 9.847, 17.771], [7.763, 0.372, 17.766], [4.361, 6.873, 21.435], [1.14, 3.5, 15.642], [4.469, 8.259, 17.63], [4.359, 2.876, 23.012], [9.613, 6.837, 23.396], [0.863, 9.598, 21.626], [2.613, 4.024, 23.449], [7.742, 5.159, 18.091], [6.11, 1.583, 23.382], [6.61, 3.381, 16.01], [2.613, 0.213, 21.906], [0.855, 1.628, 21.427], [6.115, 0.214, 21.91], [4.359, 1.623, 21.426], [4.558, 0.329, 17.781], [9.614, 0.218, 21.912], [9.614, 9.281, 23.444], [9.494, 4.166, 14.248], [4.364, 9.596, 21.62], [7.863, 1.627, 21.43], [4.365, 8.13, 23.016], [0.717, 1.759, 19.253], [7.84, 1.615, 19.348], [0.86, 2.876, 23.016], [0.502, 7.488, 15.984], [6.108, 4.024, 23.439], [4.517, 1.687, 19.207], [1.106, 6.927, 19.365], [7.685, 6.712, 19.349], [7.866, 8.13, 23.017], [6.084, 8.124, 19.536], [6.111, 5.464, 21.915], [2.612, 5.465, 21.922], [4.357, 6.985, 19.335], [9.356, 2.74, 18.855], [0.864, 8.132, 23.021], [9.611, 1.585, 23.387], [4.468, 5.75, 17.714], [2.613, 0.824, 19.65], [3.674, 5.392, 15.283], [9.613, 5.467, 21.923], [7.866, 6.876, 21.434], [4.542, 7.087, 15.898], [9.582, 0.306, 19.788], [6.109, 0.372, 19.805], [7.864, 4.35, 21.629], [7.867, 9.598, 21.624], [2.665, 5.683, 19.809], [2.613, 6.837, 23.393], [2.317, 8.429, 15.993], [2.609, 1.582, 23.377], [0.862, 4.351, 21.634], [6.116, 6.834, 23.387], [6.124, 9.51, 18.036], [9.514, 9.033, 16.006], [4.358, 4.347, 21.624], [7.861, 2.878, 23.016], [9.61, 4.027, 23.449], [5.989, 4.304, 17.591], [1.26, 3.435, 18.527], [0.859, 6.878, 21.439], [8.022, 8.241, 18.013], [2.472, 7.526, 11.904], [9.169, 1.805, 12.069], [2.518, 9.133, 13.769], [2.601, 9.653, 17.849], [2.088, 2.052, 14.108], [0.369, 0.888, 13.888], [3.165, 5.777, 13.159], [8.049, 1.154, 14.248], [9.841, 4.562, 17.616], [4.177, 7.822, 14.103], [2.663, 4.466, 17.149], [3.59, 0.502, 14.424], [5.838, 0.129, 14.19], [4.191, 3.099, 17.877], [7.439, 3.405, 14.054], [0.405, 8.36, 14.035], [6.358, 6.311, 15.978], [6.328, 9.128, 15.963], [1.596, 3.993, 13.172]]}, "notes_on_the_results": {"known_limit": "Where our DFT code holds a lanthanide's 4f shell in the core, it uses pslibrary's PAW files with an added f projector. That projector was set by agreement with VASP, so a repeat in VASP isn't wholly independent. "}, "run_times": ["melt and quench of 2 cells with the learned potential PET-MAD, 64 runs (164 atoms): 1,963 to 4,196 s each on 4 vCPUs (AMD EPYC, Intel Xeon).", "r²SCAN relaxation in VASP, 128 runs (164 atoms): 984 to 3,728 s each on 16 vCPUs (AMD EPYC, Intel Xeon).", "HSE06 single point in VASP, 4 runs (164 atoms): 1,331 to 1,927 s each on 16 vCPUs (AMD EPYC, Intel Xeon)."]}